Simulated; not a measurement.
{"formula": "Sr3Zn3Si", "space_group": "C2/m", "property": "orbital make-up of the electronic states", "method": {"name": "r²SCAN, with Löwdin's projections of the states", "program": "our DFT code", "known_error": "In our tests on 61 crystals, our DFT code and VASP agreed within 0.05 eV on a centre and 1 point on a share nine times in ten, but another choice of orbitals often changes a share by 10 to 60% of itself, and typically moves a centre by 0.1 eV, or by 0.3 for an early metal's d and 0.7 for a metal's p."}, "notes": ["Our DFT code projects the states on free atoms' orbitals, made orthogonal by Löwdin's method, and our own script averages over energy, so counts and shares are approximate.", "A shell's centre is the mean energy of the middle 80% of its filled states, over all its element's atoms, and its marks are the means around their 10% and 90% points. Its count includes its share of the bonds, so a formally empty shell has one too.", "In our tests against measurement (in arXiv:1505.05245 and arXiv:2007.11150), r²SCAN put the d states of Zn and Cd 1.6 to 3.2 eV too high.", "Energies are from the Fermi level, and states are counted down to −17 eV. A shell may have gaps between its marks, so its centre is a mean and needn't be a level. Weight in a distant band can pull a mark far out, and the centre too.", "Densities of states are of both spins, and are converged to about 5%, except beside narrow peaks and in dips. Those at the Fermi level are averaged over about 0.1 eV, so beside a steep edge they take in its tail.", "The rest of the states lies in shells that aren't named, such as most elements' outer s, or in no orbital, as between the atoms. Most metals' empty p shells aren't projected on, so their neighbours' counts and shares take in part of that weight.", "The empty d shell of Sr is projected on for the shares, and not for the counts.", "The d shell of Sr is wide enough to take in part of the neighbours' states, so its weight at the Fermi level can be too high."], "structure": {"cell": {"a": 11.523, "b": 4.434, "c": 15.709, "beta": 108.88}, "sites": [["Sr", "4i", 0.0328, 0, 0.3939], ["Sr", "4i", 0.1035, 0, 0.919], ["Sr", "4i", 0.2578, 0, 0.2405], ["Zn", "4i", 0.3326, 0, 0.4628], ["Zn", "4i", 0.4051, 0, 0.9213], ["Zn", "4i", 0.4413, 0, 0.7619], ["Si", "4i", 0.2618, 0, 0.6103]], "relaxed_in": "r²SCAN", "starting_structure": "a calculated one from the Alexandria database"}, "values": {"filled_shells": {"Zn 3d": {"electrons_per_atom": 10.0, "centre_eV": -7.34, "lower_mark_eV": -7.5, "upper_mark_eV": -7.1}, "Si 3p": {"electrons_per_atom": 4.2, "centre_eV": -2.29, "lower_mark_eV": -5.2, "upper_mark_eV": -0.7}}, "states_at_the_fermi_level_per_eV_per_atom": 0.63, "mean_states_per_eV_per_atom_in_ranges_from_the_fermi_level": {"−1.5 to 0 eV": 0.52, "−0.3 to 0 eV": 0.61, "0 to 0.3 eV": 0.56, "0 to 1.5 eV": 0.6}, "shares_at_the_fermi_level_percent": {"Sr 4d": 54, "Si 3p": 9, "Zn 3d": 1, "the rest": 36}, "states_at_the_fermi_level_per_eV_per_atom_of_its_element": {"Sr 4d": 0.79, "Zn 3d": 0.008, "Si 3p": 0.39}}, "ground_state": {"method": "r²SCAN", "program": "our DFT code", "energy_above_hull_meV_per_atom": 58, "magnetic_order": "none"}, "notes_on_the_results": {"notes": ["Within 1.5 eV of the Fermi level the density of states, per eV and atom and averaged over about 0.1 eV, is highest (0.80) at +1.35 eV. Within 1.5 eV of the Fermi level it is lowest (0.35) at +0.45 eV."]}, "run_times": {"this_property": ["Our DFT code, r²SCAN single point with density of states, 2 runs (14 atoms, 9×9×9 k-mesh, 16×16×16 k-mesh for the density of states): 3.9 min each on 16 vCPUs (AMD EPYC).", "Of these, the runs added for the analysis of the shells (methods run: r²SCAN) used 62 vCPU-minutes.", "Of these, the runs added for the analysis of the Fermi level (methods run: r²SCAN) used 62 vCPU-minutes.", "A calculation may also rest on runs that weren't added for it."]}}